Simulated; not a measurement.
{"formula": "Y6Pd13Ga4", "space_group": "Im-3m", "property": "relaxed structure and formation energy", "method": {"name": "r²SCAN", "program": "dft", "known_error": "On alloys and other crystals with few anions or none in our tests, it missed measured formation enthalpies by 0.05 eV per atom and volumes by 1.5% on average. Its competing phases and elements may have used any of our builds. Put on one zero, their energies agreed within 0.13 meV per atom in nine of ten, but about one magnetic run in fifty ended in another state."}, "notes": ["A learned potential took the relaxation's first steps, and DFT finished it. No distortion of lower symmetry was looked for, except any that an order of spins or orbitals brings, so the crystal may be unstable against one.", "The hull is built from a list of measured and predicted phases of these elements, in the same method. Most of those were relaxed by a learned potential and then loosely by DFT, which in a few left the potential's cell as it was.", "In our tests the cohesive energies of 22 transition metals missed by 0.4 eV per atom on average, and a compound carries its elements' errors in proportion.", "The states at the Fermi level are averaged over about 0.1 eV.", "A label such as Pd1 counts that element's sites, in the structure's order.", "The formation energy is relative to hcp Y (ferromagnetic in r²SCAN, unlike the real metal; the moments lower that metal by about 40 meV per Y atom), fcc Pd (ferromagnetic in r²SCAN, unlike the real metal; the moments lower that metal by about 10 meV per Pd atom) and α-Ga.", "Our list of phases has no other structure of this formula, so none was compared."], "structure": {"cell": {"a": 9.476}, "sites": [["Y", "12e", 0.301, 0, 0], ["Pd", "2a", 0, 0, 0], ["Pd", "24h", 0, 0.3259, 0.3259], ["Ga", "8c", 0.25, 0.25, 0.25]], "relaxed_in": "r²SCAN", "before_relaxation": {"source": "a guess, made by putting other elements into another crystal's structure, and relaxing or resizing it with learned potentials", "space_group": "Im-3m", "cell": {"a": 9.493}, "sites": [["Y", "12e", 0.3035, 0, 0], ["Pd", "2a", 0, 0, 0], ["Pd", "24h", 0, 0.3247, 0.3247], ["Ga", "8c", 0.25, 0.25, 0.25]]}}, "values": {"formation_energy_eV_per_atom": -0.909, "energy_above_hull_meV_per_atom": 12, "cohesive_energy_eV_per_atom": 4.79, "band_gap_eV": 0.0, "states_at_fermi_level_per_eV_per_atom": 0.41, "unenhanced_sommerfeld_coefficient_mJ_per_K2_per_mol_of_atoms": 0.95, "density_g_per_cm3": 8.57, "volume_Å3_per_atom": 18.5, "magnetic_order": "none", "dimensions_of_bonding": 3, "is_polar": false, "nearest_neighbours_Å": {"Pd–Ga": 2.58, "Y–Pd": 2.85}, "neighbours": {"Y": "9 Pd (1 at 2.85, 4 at 3.00 and 4 at 3.10 Å)", "Pd1": "6 Y at 2.85 Å [octahedron]", "Pd2": "2 Ga at 2.58 Å, 6 Pd (4 at 2.74 and 2 at 3.30 Å) and 4 Y (2 at 3.00 and 2 at 3.10 Å)", "Ga": "6 Pd at 2.58 Å"}, "shortest_distances_of_other_pairs_Å": {"Y–Ga": 3.39, "Y–Y": 3.77}, "lowest_mixture_of_other_formulas": [{"formula": "Y4Pd12Ga", "space_group": "Im-3m", "share_of_atoms": 0.493, "formation_energy_eV_per_atom": -0.91, "structure_is_from": "Alexandria"}, {"formula": "YPd2Ga", "space_group": "Pnma", "share_of_atoms": 0.29, "formation_energy_eV_per_atom": -0.921, "structure_is_from": "the Materials Project"}, {"formula": "YPdGa", "space_group": "Pnma", "share_of_atoms": 0.217, "formation_energy_eV_per_atom": -0.944, "structure_is_from": "the Materials Project"}], "energy_above_that_mixture_meV_per_atom": 12}, "notes_on_the_results": {"notes": ["The relaxed crystal is itself among the listed phases, one built by analogy with a form of Y₆Pt₁₃Ga₄.", "No lower state came from starting with parallel spins."]}, "run_times": {"relaxation_and_ground_state": ["The learned potential PET-MAD, first guess at the structure, which DFT may not use (23 atoms): 5 s on 4 vCPUs (AMD EPYC).", "r²SCAN single point, 3 runs (23 atoms): from 20 s (5×5×5 k-mesh, light settings) to 33 s (6×6×6 k-mesh) on 4 vCPUs (Intel Xeon), summing to 74 s.", "r²SCAN single point, 2 runs (23 atoms, 5×5×5 k-mesh, spin-polarised, light settings): 12 to 16 s each on 16 vCPUs (Intel Xeon).", "r²SCAN relaxation (23 atoms, 5×5×5 k-mesh, 4 steps): 14 s on 16 vCPUs (Intel Xeon).", "r²SCAN single point with band energies (23 atoms, 5×5×5 k-mesh, bands at 29 k-points): 25 s on 16 vCPUs (Intel Xeon).", "Together these used 23 vCPU-minutes."]}}